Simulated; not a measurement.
{"formula": "KMoH2Br8", "space_group": "P-1", "property": "band gap", "method": {"name": "HSE06, without phonons or spin–orbit coupling", "program": "dft", "known_error": "In our one test on a magnet of a 4d or 5d metal HSE06's gap was about 2 eV wider than the measured one, and in 44 magnetic insulators of 3d metals it missed by 0.7 eV on average."}, "notes": ["The least direct gap is taken within one spin.", "HSE06's band edges were sought on its k-mesh, at points where the ground state's bands lie at or near their edges, and where its own levels pointed to a narrower gap. So a place that symmetry doesn't fix is usually taken from those bands, and is only rough.", "An atomic sphere holds only a third to three quarters of a 4d or 5d ion's spin.", "Coordinates of k are in the reciprocal axes of the conventional cell.", "The remaining notes are on the crystal's structure and ground state.", "r²SCAN+U+rVV10 can choose the wrong magnetic order, or give one to a crystal that really has none."], "caution": "The crystal's structure or ground state is in some doubt; see the notes after the results.", "structure": {"cell": {"a": 6.549, "b": 6.623, "c": 8.532, "alpha": 71.86, "beta": 80.57, "gamma": 80.98}, "sites": [["K", "1a", 0, 0, 0], ["Mo", "1g", 0, 0.5, 0.5], ["H", "2i", 0.4629, 0.272, 0.2228], ["Br", "2i", 0.0457, 0.5206, 0.7824], ["Br", "2i", 0.1515, 0.8472, 0.3709], ["Br", "2i", 0.3575, 0.2992, 0.4833], ["Br", "2i", 0.5079, 0.209, 0.0707]], "relaxed_in": "r²SCAN+U+rVV10 (U = 2.7 eV on Mo)", "starting_structure": "a calculated one from the Alexandria database"}, "values": {"band_gap_eV": 1.12, "gap_type": "indirect", "valence_top_at": "near k = (0.06, −0.17, 0.11)", "conduction_bottom_at": "zone-boundary point k = (0, 0, 0.5)", "least_direct_gap_eV": 1.16, "least_direct_gap_at": "near k = (0.01, 0.1, −0.23)", "sizes_of_the_largest_moments_within_atomic_spheres_μB": {"Mo": 0.81}}, "ground_state": {"method": "r²SCAN+U+rVV10", "program": "dft", "energy_above_hull_meV_per_atom": 97, "band_gap_eV": 0.28, "magnetic_order": "ferromagnetic", "kind_of_order_is_decided_in_this_method": false}, "notes_on_the_results": {"notes": ["Both edges belong to the majority spin.", "The remaining notes are on the crystal's structure and ground state.", "The crystal's strongest bonds, judged by their lengths, formed chains before its relaxation, and now form a three-dimensional network.", "The magnetic order is undecided, since the lowest states are too close to rank with confidence.", "The gap in r²SCAN+U+rVV10 may be too narrow, but a U on Mo or W can also open a gap in a crystal that is really a metal."]}, "run_times": {"this_property": ["HSE06 single point with band energies, 4 runs (12 atoms, 24 k-points, spin-polarised): from 51 s (bands at 14 k-points) to 1.8 min (bands at 8 k-points) on 16 vCPUs (Intel Xeon), summing to 4.8 min."]}}